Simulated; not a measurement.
{"formula": "Ca2Au8Sn", "space_group": "C2/m", "property": "orbital make-up of the electronic states", "method": {"name": "r²SCAN, with Löwdin's projections of the states", "program": "our DFT code", "known_error": "In our tests on 61 crystals, our DFT code and VASP agreed within 0.05 eV on a centre and 1 point on a share nine times in ten, but another choice of orbitals often changes a share by 10 to 60% of itself, and typically moves a centre by 0.1 eV, or by 0.3 for an early metal's d and 0.7 for a metal's p."}, "notes": ["Our DFT code projects the states on free atoms' orbitals, made orthogonal by Löwdin's method, and our own script averages over energy, so counts and shares are approximate.", "A shell's centre is the mean energy of the middle 80% of its filled states, over all its element's atoms, and its marks are the means around their 10% and 90% points. Its count includes its share of the bonds, so a formally empty shell has one too.", "Energies are from the Fermi level, and states are counted down to −12 eV, or −17 for Sn 5s and Sn 5p. A shell may have gaps between its marks, so its centre is a mean and needn't be a level. Weight in a distant band can pull a mark far out, and the centre too.", "Densities of states are of both spins, and are converged to about 5%, except beside narrow peaks and in dips. Those at the Fermi level are averaged over about 0.1 eV, so beside a steep edge they take in its tail.", "The empty d shell of Ca is projected on for the shares, and not for the counts.", "The d shell of Ca is wide enough to take in part of the neighbours' states, so its weight at the Fermi level can be too high.", "These states are calculated without spin–orbit coupling, which would split Au 5d and Sn 5p."], "caution": "Some of these results are doubtful; see the notes after them.", "structure": {"cell": {"a": 16.097, "b": 5.723, "c": 5.003, "beta": 101.48}, "sites": [["Ca", "4i", 0.3825, 0, 0.4205], ["Au", "4g", 0, 0.2598, 0], ["Au", "4i", 0.18, 0, 0.6144], ["Au", "8j", 0.1764, 0.2462, 0.1191], ["Sn", "2c", 0, 0, 0.5]], "relaxed_in": "r²SCAN", "starting_structure": "a calculated one from the Alexandria database"}, "values": {"filled_shells": {"Au 5d": {"electrons_per_atom": 9.8, "centre_eV": -4.45, "lower_mark_eV": -6.0, "upper_mark_eV": -2.7}, "Sn 5s": {"electrons_per_atom": 1.7, "centre_eV": -7.23, "lower_mark_eV": -9.1, "upper_mark_eV": -1.9}, "Sn 5p": {"electrons_per_atom": 3.2, "centre_eV": -2.94, "lower_mark_eV": -6.2, "upper_mark_eV": -0.4}}, "states_at_the_fermi_level_per_eV_per_atom": 0.32, "mean_states_per_eV_per_atom_in_ranges_from_the_fermi_level": {"−1.5 to 0 eV": 0.32, "−0.3 to 0 eV": 0.33, "0 to 0.3 eV": 0.31, "0 to 1.5 eV": 0.33}, "shares_at_the_fermi_level_percent": {"Au 5d": 19, "Sn 5p": 18, "Ca 3d": 16, "Sn 5s": 2, "the rest": 45}, "states_at_the_fermi_level_per_eV_per_atom_of_its_element": {"Ca 3d": 0.28, "Au 5d": 0.081, "Sn 5s": 0.07, "Sn 5p": 0.63}}, "ground_state": {"method": "r²SCAN", "program": "our DFT code", "energy_above_hull_meV_per_atom": 45, "magnetic_order": "none"}, "notes_on_the_results": {"notes": ["Within 1.5 eV of the Fermi level the density of states, per eV and atom and averaged over about 0.1 eV, is highest (0.42) at +1.40 eV. Within 1.5 eV of the Fermi level it is lowest (0.25) at +0.75 eV.", "The rest of the states lies in shells that aren't named, such as most elements' outer s, or in no orbital, as between the atoms. At the Fermi level it is so large that the named shells are a poor description. Most metals' empty p shells aren't projected on, so their neighbours' counts and shares take in part of that weight."]}, "run_times": {"this_property": ["Our DFT code, r²SCAN single point with density of states, 2 runs (11 atoms, 7×7×7 k-mesh, 2,016-point k-mesh for the density of states): 55 to 84 s each on 16 vCPUs.", "Of these, the runs added for the analysis of the shells (methods run: r²SCAN) used 22 vCPU-minutes.", "Of these, the runs added for the analysis of the Fermi level (methods run: r²SCAN) used 15 vCPU-minutes.", "A calculation may also rest on runs that weren't added for it."]}}